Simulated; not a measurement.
{"subject": "A step of wet etching: the Si–F bond of Si(SiH₃)₃–F, attacked in water by H₃O⁺ (hydrolysis), with 3 further water molecules", "context": "The cluster is a free molecule that stands for one site of silicon after a halogen's etch, with no lattice to hold it. The etchant is met in acid baths. Clusters and etchants are crossed systematically, so this needn't be a workable etch, and one step's rate isn't a film's etch rate.", "cluster_smiles": "[SiH3][Si:1]([SiH3])([SiH3])[F:2]", "etchant_smiles": "[OH3+:3]", "numbered_atoms": "1 is the centre, 2 leaves it, and 3 or an atom like it attacks. Protons on N, O, S and halogens are free to move, so the names are of the starting forms.", "total_charge": 1, "method": {"search": "A learned potential (OrbMol-v2), with a correction for the solvent that we fitted to DFT, searched at random for the complexes, intermediates and saddles, with protons passing directly or by way of the other molecules. It kept only paths on which the named etchant breaks the named bond, though a water may bind the centre too, and which leave the cluster's other bonds whole. So an attack by another of the molecules, on another bond or on a capping group may be faster. Most of that search ran on a quicker network that we taught to copy the potential, which then refined the lowest. All structures are closed shells, so no path by way of radicals, or of the solid's own electrons and holes, was searched.", "structures_and_vibrations": "B3LYP-D4 in PySCF, in a C-PCM continuum of water with SMD's radii (but at least 2 Å for metals), then converged the lowest candidates, followed each saddle downhill to both its ends by relaxations in short steps, and gave the vibrations, by differences of its forces. Its basis is def2-SVP on H to F, and def2-TZVP on heavier atoms without the main groups' f functions, with diffuse functions on N, chalcogens and halogens. Every structure, vibration and energy here is from DFT or beyond. ", "energies": "Final energies are single points by PySCF, in the def2-TZVPD basis with density fitting, in SMD's continuum of water at 25 °C, with SMD18's radii for Br and I and at least 2 Å for each metal. Elements past Kr have def2's scalar-relativistic core potentials, and there is no other relativity, no spin–orbit coupling and no counterpoise correction. The second continuum is C-PCM, with 1.2 times the van der Waals radii (1.32 Å for H, and at least 2.4 Å for metals) and no surface tensions. The values in a vacuum are on the same structures. There most ions with two or more negative charges don't bind their last electrons, which only the basis holds in. CCSD(T) is a composite estimate of its basis limit in a vacuum, with ωB97M-V's solvation energy added: Hartree–Fock in quadruple zeta, MP2's correlation extrapolated from triple and quadruple zeta (both by PySCF), and Psi4's DLPNO-CCSD(T) less its local MP2 in triple zeta, with its normal cut-offs, but for a tight one on pairs and looser ones on triples. The bases are jun-cc-pV(n+d)Z for H, B to F and Al to Cl, cc-pwCVnZ for the d block, and aug-cc-pwCVnZ less its highest diffuse shell for the heavier p block, with core potentials from Cu on. The d block's outer cores and the heavier p block's d shells are correlated, and other cores are frozen. On 14 small reactions of ours, the local approximation was 0.014 eV (0.6% of their mean size) from canonical CCSD(T) on average, and at most 0.04 eV (3%), and bound every complex a little too weakly.", "charges_and_bond_orders": "Charges, Wiberg's bond orders (both in intrinsic atomic orbitals) and frontier levels are ωB97M-V's in SMD. Atoms are numbered by their lines in that point's own structure, and angles are in degrees.", "free_energies": "A free energy adds to each method's energy the zero-point and thermal terms of a rigid rotor and harmonic oscillator, with Grimme's free-rotor entropy for soft modes, at 1 mol/L. Each state is the lowest arrangement that was found for it, with no symmetry number or entropy of conformers, so values are for one bond. Changes of conformer and of hydrogen bonds, the moves of protons away from an intermediate's centre or within the reactants' and products' complexes, and a metal's uptake of water are all taken to be fast.", "barriers_and_rates": "The barrier is the largest rise in free energy along the path, from the separate reactants, their complex, or any intermediate that is reached before that rise's top. B3LYP-D4, with estimated thermal terms, judges which minima off the path are so reached. But where such a minimum seemed deep enough to raise the barrier, and its way in lay within about 30 kJ/mol of that top, ωB97M-V at 25 °C settles it for all methods. Every method's barrier is along the path that is lowest by ωB97M-V, which needn't be its own lowest. Rates are Eyring's, with no tunnelling or recrossing. The continuum is that of pure water at 25 °C at every temperature, which is a rough stand-in for a hot or concentrated bath, and its own entropy is counted in the energy. Bringing molecules together costs a gas's entropy here, so a barrier from the separate reactants probably grows too fast with temperature, by roughly 15 kJ/mol in 100 K, and these rates give no reliable activation energy."}, "known_errors": "These calculations missed their check against measurements, in every method. On 31 measured rates of molecules in water, ωB97M-V's barriers are 13 kJ/mol (17%) off on average, which is over a hundredfold in rate. It orders 49 of 53 clearly different pairs of molecules' rates rightly, but its differences are about as far off as the measured ones are large. Against 19 etch rates of Si, Ge and their compounds, each taken as one site's barrier, it's 27 kJ/mol (30%) off, and orders only 16 of 21 clear pairs rightly, so it doesn't predict selectivities. Its 22 activation energies are 30 kJ/mol (51%) too low on average. No molecule tested an oxidation, fluoride's attack on Si, or any bond of Si or Ge but Si–O, and nothing tested HfO₂, ZrO₂, a low-k film or any III–V compound but AlN. H₃O⁺ has to stay beside the bond, and one of its own few waters attacks, so its barrier is probably higher than in a bath. Water's own path also runs in such a bath, so a barrier above water's doesn't mean that this etchant slows the step. In our own tests, three new searches in place of the one, with an earlier and less thorough way of following them up, moved 102 barriers by 4 kJ/mol (6%) on average, 13 of them by over 10, and by at most 26. Converging and vibrating the structures again in a triple-zeta basis on every atom moved 21 smaller cases' barriers by 1.2 kJ/mol (1.4%) on average, and by at most 4. The forces leave out the grid's response. Adding it, on a finer grid, moved 34 structures' free energies by 0.3 kJ/mol on average (0.4% of a typical barrier), and by at most 3.", "separate_reactants": {"about": "The zero of every level is the cluster alone at 1 mol/L, and the etchant together with its waters at 1 mol/L, each in the continuum.", "cluster": {"centre": "Si2", "centre's_charge": 0.55, "centre's_neighbours": [{"atoms": "Si2–F1", "group": "F, which leaves", "length_ang": 1.655, "bond_order": 0.59, "charge": -0.59, "hydrogen_bonds_accepted": 0}, {"atoms": "Si2–Si3", "group": "SiH₃", "length_ang": 2.353, "bond_order": 0.97, "charge": 0.38, "angle_from_the_leaving_atom": 108}, {"atoms": "Si2–Si4", "group": "SiH₃", "length_ang": 2.353, "bond_order": 0.97, "charge": 0.38, "angle_from_the_leaving_atom": 108}, {"atoms": "Si2–Si5", "group": "SiH₃", "length_ang": 2.353, "bond_order": 0.97, "charge": 0.38, "angle_from_the_leaving_atom": 108}], "highest_filled_eV": -9.659, "lowest_empty_eV": 0.557}, "etchant_with_its_waters": {"molecules": "H₃O⁺ + 3 H₂O", "highest_filled_eV": -12.24, "imaginary_modes_counted_as_real_per_cm": ["30i"]}}, "mechanism": "direct: no adduct of the new group was found to lie on the path", "lowest_path_found": [{"point": "the reactants' complex", "molecules": "Si₄H₉F + H₃O⁺ + 3 H₂O", "energy_without_thermal_terms_by_ωB97M-V_kJ_per_mol": -22.9, "centre": "Si2", "centre's_charge": 0.52, "centre's_neighbours": [{"atoms": "Si2–F5", "group": "F, which leaves", "length_ang": 1.667, "bond_order": 0.57, "charge": -0.58, "hydrogen_bonds_accepted": 1}, {"atoms": "Si2–Si1", "group": "SiH₃", "length_ang": 2.355, "bond_order": 0.97, "charge": 0.39, "angle_from_the_leaving_atom": 108}, {"atoms": "Si2–Si3", "group": "SiH₃", "length_ang": 2.354, "bond_order": 0.97, "charge": 0.39, "angle_from_the_leaving_atom": 107}, {"atoms": "Si2–Si4", "group": "SiH₃", "length_ang": 2.355, "bond_order": 0.97, "charge": 0.39, "angle_from_the_leaving_atom": 108}]}, {"point": "held point 1", "what": "No lower saddle was found for this part, in which Si2–O8 forms, Si2–F5 breaks, H19 moves from O9 to F5 and H24 moves from O8 to O6. In its place this is the structure relaxed with Si2–F5 held apart, from which DFT falls to the bonded side when it's let go.", "force_left_on_that_bond_eV_per_ang": 0.04, "free_energy_at_25_C_kJ_per_mol": {"ωB97M-V": 91.2, "PBE0-D3(BJ)": 89.3, "r²SCAN-D4": 91.5, "LC-ωPBE-D3(BJ)": 87.8, "CCSD(T)": 97.5, "ωB97M-V in C-PCM": 106.8}, "energy_without_thermal_terms_by_ωB97M-V_kJ_per_mol": 33.6, "centre": "Si2", "centre's_charge": 0.46, "centre's_neighbours": [{"atoms": "Si2–F5", "group": "FH, which leaves", "length_ang": 3.279, "bond_order": 0, "charge": -0.56, "hydrogen_bonds_accepted": 0}, {"atoms": "Si2–Si1", "group": "SiH₃", "length_ang": 2.357, "bond_order": 0.97, "charge": 0.38, "angle_from_the_leaving_atom": 97}, {"atoms": "Si2–Si3", "group": "SiH₃", "length_ang": 2.354, "bond_order": 0.97, "charge": 0.4, "angle_from_the_leaving_atom": 65}, {"atoms": "Si2–Si4", "group": "SiH₃", "length_ang": 2.353, "bond_order": 0.98, "charge": 0.42, "angle_from_the_leaving_atom": 64}, {"atoms": "Si2–O8", "group": "OH", "length_ang": 1.728, "bond_order": 0.65, "charge": -0.8, "hydrogen_bonds_accepted": 1, "angle_from_the_leaving_atom": 157}], "other_imaginary_modes_counted_as_real_per_cm": ["126i"]}, {"point": "the products' complex", "molecules": "Si₄H₁₀O + F⁻ + 2 H₃O⁺ + H₂O", "energy_without_thermal_terms_by_ωB97M-V_kJ_per_mol": 7.7, "centre": "Si2", "centre's_charge": 0.47, "centre's_neighbours": [{"atoms": "Si2–F5", "group": "F, which leaves", "length_ang": 4.887, "bond_order": 0, "charge": -0.6, "hydrogen_bonds_accepted": 2}, {"atoms": "Si2–Si1", "group": "SiH₃", "length_ang": 2.355, "bond_order": 0.96, "charge": 0.36}, {"atoms": "Si2–Si3", "group": "SiH₃", "length_ang": 2.352, "bond_order": 0.97, "charge": 0.38}, {"atoms": "Si2–Si4", "group": "SiH₃", "length_ang": 2.348, "bond_order": 0.98, "charge": 0.4}, {"atoms": "Si2–O8", "group": "OH", "length_ang": 1.699, "bond_order": 0.7, "charge": -0.84, "hydrogen_bonds_accepted": 1}]}], "barrier": {"range_over_the_methods_kJ_per_mol": 19.0, "that_range_as_percent_of_ωB97M-V's_barrier": 21, "by_ωB97M-V_it_runs": "from the separate reactants to held point 1", "its_parts_by_ωB97M-V_kJ_per_mol": {"energy_in_a_vacuum": 84.7, "the_continuum": -51.2, "zero_point_energy": 3.7, "thermal_enthalpy": -2.1, "minus_T_times_entropy": 56.1}, "the_same_rise_by_the_structures'_B3LYP-D4_kJ_per_mol": 95.0}, "rates": [{"celsius": 25, "barrier_by_ωB97M-V_kJ_per_mol": 91.2, "log10_of_the_rate_per_second_with_1_mol_per_L_of_etchant": {"ωB97M-V": -3.2, "PBE0-D3(BJ)": -2.8, "r²SCAN-D4": -3.2, "LC-ωPBE-D3(BJ)": -2.6, "CCSD(T)": -4.3, "ωB97M-V in C-PCM": -5.9}, "log10_of_the_dilute_rate_constant_from_the_separate_reactants_by_ωB97M-V_L_per_mol_s": -3.2}, {"celsius": 80, "barrier_by_ωB97M-V_kJ_per_mol": 101.3, "log10_of_the_rate_per_second_with_1_mol_per_L_of_etchant": {"ωB97M-V": -2.1, "PBE0-D3(BJ)": -1.8, "r²SCAN-D4": -2.2, "LC-ωPBE-D3(BJ)": -1.6, "CCSD(T)": -3.1, "ωB97M-V in C-PCM": -4.4}}, {"celsius": 160, "barrier_by_ωB97M-V_kJ_per_mol": 115.9, "log10_of_the_rate_per_second_with_1_mol_per_L_of_etchant": {"ωB97M-V": -1.0, "PBE0-D3(BJ)": -0.8, "r²SCAN-D4": -1.1, "LC-ωPBE-D3(BJ)": -0.6, "CCSD(T)": -1.8, "ωB97M-V in C-PCM": -2.9}}], "net_reaction": {"about": "That bond's reaction with the neutral reagent, between separate molecules in the continuum with no explicit water, each at 1 mol/L but for water, which is pure. Against eight measured equilibria, ωB97M-V's net reactions are 28 kJ/mol (109%) too favourable for the four in which HF replaces a borate's OH, and 6 (47%) off on average for the rest. Against the NBS tables (Wagman et al., J. Phys. Chem. Ref. Data 11, Suppl. 2, 1982), ωB97M-V in SMD hydrates a lone HF 14 kJ/mol (43%) too weakly, and a water 4 kJ/mol (16%) too strongly, which by itself makes the side with HF too high.", "smiles": "F[Si]([SiH3])([SiH3])[SiH3] + O >> F + O[Si]([SiH3])([SiH3])[SiH3]", "free_energy_at_25_C_kJ_per_mol": {"ωB97M-V": 31.5, "PBE0-D3(BJ)": 28.7, "r²SCAN-D4": 32.1, "LC-ωPBE-D3(BJ)": 29.7, "CCSD(T)": 30.8, "ωB97M-V in C-PCM": 28.6}, "energy_without_thermal_terms_by_ωB97M-V_kJ_per_mol": 39.8}, "other_saddles_or_held_points": {"about": "These are the structures' own B3LYP-D4 energies, with no thermal terms, above the reactants' complex. None is on the paths above.", "list": [{"between": ["the products' complex", "an adduct"], "is_a_saddle": true, "energy_kJ_per_mol": 59.2, "changing_bonds_ang": ["Si–F 2.07", "Si–O 1.92", "F–H 1.26", "O–H 1.11", "O–H 1.47", "O–H 1.05"]}, {"between": ["the reactants' complex", "an adduct"], "is_a_saddle": false, "energy_kJ_per_mol": 71.7, "changing_bonds_ang": ["Si–O 3.37"]}]}, "starts_in_the_search": 9726, "doubts": ["Some of these results are doubtful; see the notes after them."], "series": ["Si–F, with H or SiH₃ on the centre, in which what changes is the number of SiH₃ groups on the centre", "Si(SiH₃)₃–F with each etchant"], "structures_ang": {"the separate cluster": ["F -0.665 1.652 -1.387", "Si -0.177 0.442 -0.370", "Si -0.262 -1.583 -1.567", "Si 2.020 0.928 0.317", "Si -1.659 0.408 1.457", "H 0.639 -1.534 -2.748", "H 0.185 -2.668 -0.656", "H -1.647 -1.870 -2.024", "H 2.937 0.975 -0.852", "H 2.462 -0.149 1.241", "H 2.073 2.232 1.028", "H -1.228 -0.676 2.378", "H -1.630 1.705 2.182", "H -3.047 0.138 1.001"], "the reactants' complex": ["Si 0.229 -2.462 -0.373", "Si 0.096 -0.382 -1.469", "Si -0.312 -0.671 -3.770", "Si 2.022 0.924 -1.110", "F -1.212 0.446 -0.848", "O 1.569 -0.201 2.995", "O -0.705 0.969 2.674", "O -0.528 2.756 0.828", "O -2.392 -0.647 1.591", "H 0.528 -2.295 1.071", "H -1.041 -3.216 -0.527", "H 1.333 -3.224 -1.014", "H 0.839 -1.412 -4.348", "H -1.557 -1.453 -3.983", "H -0.439 0.646 -4.447", "H 2.312 1.078 0.338", "H 3.155 0.216 -1.761", "H 1.864 2.266 -1.726", "H 1.528 -1.115 2.666", "H 2.249 0.226 2.448", "H -2.444 -0.332 0.672", "H -1.381 0.303 2.291", "H 0.198 0.499 2.777", "H -3.295 -0.576 1.939", "H -0.994 3.583 1.030", "H -1.011 2.364 0.080", "H -0.609 1.711 1.975"], "held point 1": ["Si 0.404 -1.202 1.721", "Si 0.546 -0.615 -0.557", "Si 2.646 0.325 -1.052", "Si -1.310 0.641 -1.275", "F 0.761 2.625 -0.102", "O -1.316 -2.983 -2.927", "O -2.008 1.647 2.898", "O 0.425 -2.085 -1.459", "O 0.379 2.768 2.298", "H 1.253 -2.402 1.959", "H -0.994 -1.530 2.106", "H 0.897 -0.092 2.573", "H 3.224 0.998 0.137", "H 3.556 -0.789 -1.441", "H 2.574 1.280 -2.186", "H -1.900 1.397 -0.145", "H -0.963 1.565 -2.382", "H -2.335 -0.321 -1.773", "H 0.604 2.673 0.892", "H -2.173 -2.560 -2.722", "H -1.105 -2.764 -3.856", "H -2.381 1.247 2.096", "H -1.931 0.910 3.524", "H -0.546 -2.563 -2.275", "H 1.120 -2.756 -1.347", "H 1.058 2.251 2.762", "H -0.485 2.334 2.535"], "the products' complex": ["Si 0.089 0.958 -2.100", "Si 1.400 0.106 -0.339", "Si 2.681 1.829 0.624", "Si 2.759 -1.656 -1.089", "F -3.158 -1.652 -0.272", "O -1.352 1.249 1.860", "O -3.149 0.685 0.019", "O 0.382 -0.557 0.848", "O -1.029 -2.609 0.404", "H -0.694 2.139 -1.651", "H -0.856 -0.081 -2.587", "H 0.971 1.372 -3.223", "H 3.549 1.306 1.711", "H 3.536 2.449 -0.422", "H 1.785 2.873 1.192", "H 1.933 -2.738 -1.687", "H 3.690 -1.132 -2.121", "H 3.550 -2.222 0.036", "H -1.641 1.122 2.779", "H -2.500 0.936 0.749", "H -0.998 2.154 1.822", "H -4.030 0.994 0.296", "H -3.167 -0.448 -0.112", "H -0.420 -1.796 0.619", "H -0.226 0.084 1.303", "H -1.133 -3.136 1.217", "H -1.969 -2.228 0.125"]}, "notes_on_the_results": {"doubts": ["For held point 1: a further imaginary mode of 126i cm⁻¹ remained, though it was pushed along that mode and relaxed again.", "The highest point of the climb is held point 1, and no saddle, so the barrier is only a rough one."]}, "run_times": ["search by a learned potential (OrbMol-v2) plus a model of solvation (27 atoms): 637 s on 32 vCPUs (Intel Xeon).", "convergence of saddles, with the descents to their ends, by B3LYP-D4 in C-PCM water, in PySCF, 4 runs (27 atoms): 556 to 2,373 s each on 8 vCPUs (AMD EPYC, Intel Xeon).", "relaxation of the lowest candidates by B3LYP-D4 in C-PCM water, in PySCF, 3 runs (27 atoms): 406 to 587 s each on 8 vCPUs (AMD EPYC).", "vibrations by B3LYP-D4 in C-PCM water, in PySCF, 5 runs (14 to 27 atoms): 125 to 1,137 s each on 16 vCPUs (AMD EPYC).", "def2-TZVPD single points in PySCF, in four functionals in SMD water, and in ωB97M-V also in C-PCM and a vacuum, 11 runs (2 to 27 atoms): 11 to 744 s each on 4 vCPUs (AMD EPYC).", "search by a learned potential (OrbMol-v2) plus a model of solvation, 4 runs (13 to 15 atoms): 19 to 310 s each on 16 vCPUs (AMD EPYC, Intel Xeon).", "relaxation of the lowest candidates by B3LYP-D4 in C-PCM water, in PySCF, 5 runs (2 to 15 atoms): 12 to 107 s each on 4 vCPUs (AMD EPYC).", "vibrations by B3LYP-D4 in C-PCM water, in PySCF, 3 runs (2 to 13 atoms): 7 to 149 s each on 4 vCPUs (AMD EPYC, Intel Xeon).", "search by a learned potential (OrbMol-v2) plus a model of solvation, 2 runs (2 to 3 atoms): 10 to 11 s each on 4 vCPUs (AMD EPYC)."]}